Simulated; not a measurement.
{"property": "adsorption energy", "adsorbate": "SiMe3(NMe2)", "adsorbate_name": "(dimethylamino)trimethylsilane", "adsorbate_formula": "C5H15NSi", "surface": "α-cristobalite SiO₂(101) with 4.9 single silanols per nm²", "series": ["Adsorption of trimethylsilyl compounds, Me3SiX, on α-cristobalite SiO₂(101) with 4.9 single silanols per nm², changing the group X", "Adsorption of SiMe3(NMe2) on hydroxylated crystalline oxides, changing the oxide", "Adsorption of SiMe3(NMe2) on hydroxylated SiO₂, changing its form and face", "Adsorption of SiMe3(NMe2) on the metals, nitrides and oxides that meet in selective deposition, changing the surface", "Adsorption of SiMe3(NMe2) on α-cristobalite SiO₂(101), changing how the surface is ended"], "definition": "The energy of the slab with one adsorbate, less those of the relaxed clean slab and the free adsorbate, so that a negative one means binding. It has no zero-point, thermal or spin–orbit term.", "method": "Plane-wave PAW DFT, with a dipole correction and Gaussian smearing of 0.01 eV, extrapolated to none. r²SCAN+rVV10 relaxed the slabs at a cutoff of 570 eV with the Γ point. rev-vdW-DF2, RPBE-D3, HSE06-D3 and ωB97M-V are self-consistent single points on those structures, at 510 eV (570 for ωB97M-V). D3 is the dftd3 library's, with zero damping for RPBE and Becke–Johnson damping for HSE06. The free adsorbate is in a box, at Γ, relaxed from a conformer that the learned potential OrbMol chose. The DFT code's cutoffs are the middle of a smooth edge, and its single points have its search for lower electronic states. The slab's runs have no spin, and that with the adsorbate was tested for a magnetic state.", "slab": "The slab was cut from the bulk crystal, with two sheets of tetrahedra. Its lowest layers are held at the bulk's places, and their cut bonds are capped with H. Its top was annealed with the learned potential PET-MAD-S 1.6, and r²SCAN+rVV10 then chose among several forms. Its cell has 64 O, 32 Si and 16 H, and one adsorbate on one side, which is 0.61 per nm².", "search": "The learned potential PET-MAD with D3 and another learned potential proposed poses from 240 starts and 48 further moves. DFT took a few steps in 10 trials, and went on to relax 5. The search was for the whole molecule, and didn't look for its reactions, whose products may lie much lower. Starts were put in contact, so a barrier may lie between the gas and a structure here.", "known_errors": "Against 14 measured energies of small molecules on hydroxylated silica, r²SCAN+rVV10 failed our check. It missed them by 0.51 eV on average (95% of their mean), mostly binding too strongly, and changes between like cases by 0.30 eV (326%). The other methods' errors in the energies were 83% in rev-vdW-DF2, 78% in RPBE-D3, 101% in HSE06-D3 and 93% in ωB97M-V. All but one of those cases set a powder against the best site of a small patch of glass, which has deep hollows and strained Si. They leave out additions across a Si–O bond, by a rule made after the first results. On quartz, the one crystal, r²SCAN+rVV10's error was 5%. None of those adsorbates had Si. In 76 adsorptions of molecules on silicon and, less often, its oxide and nitride, mostly weak ones, the mean differences from our values corrected to CCSD(T) were 8% (0.05 eV) for r²SCAN+rVV10, 10% for rev-vdW-DF2, 12% for ωB97M-V, 15% for RPBE-D3 and 17% for HSE06-D3. In 70 random cases, two searches that were at least as thorough as this one differed by over 0.05 eV in five (by up to 1.2 eV, or about 50%), and in a sixth only one of them found a minimum with the molecule whole. So a lower structure is missed in a few per cent or more. In 25 cases, 1.3 to 2 times the area moved the energy by 0.02 eV on average (1%), and 0.19 at most. In 27 cases on nine crystalline faces, a slab half as thick again moved it by 0.01 eV on average (1%) and 0.08 at most, but on rutile TiO₂(110) the thickness moved it by up to 0.3 eV (12%).", "adsorption_energy_eV": {"r²SCAN+rVV10": -1.02, "rev-vdW-DF2": -0.97, "RPBE-D3": -0.99, "HSE06-D3": -1.05, "ωB97M-V": -0.98}, "agreement": "The 5 functionals agree on the sign. They span 0.08 eV, or 8% of r²SCAN+rVV10's value.", "log10_of_the_desorption_rate_per_s": {"about": "Only an estimate, which takes the binding energy for the barrier. Its prefactor of 1e16 per second is assumed, and could be off by two or three powers of ten. Each 0.1 eV of error in the energy is about another, and r²SCAN+rVV10 mostly binds too strongly, so the true rate is probably higher, and may lie outside the range. A reaction may come first.", "150 °C": {"r²SCAN+rVV10": 4, "range_over_the_functionals": [3, 4]}, "300 °C": {"r²SCAN+rVV10": 7, "range_over_the_functionals": [7, 7]}}, "in_r²SCAN+rVV10": {"geometry": {"about": "A bond here is a distance within 0.4 Å of the sum of two covalent radii, or 0.3 Å with H.", "binding": "No atom of it is within bonding distance of the surface. It accepts 1 hydrogen bond.", "hydrogen_bonds_ang": [{"surface O–H···N": 1.56}], "height_of_its_lowest_C_over_the_outermost_O_ang": 1.22, "its_most_changed_bonds_free_and_adsorbed_ang": {"Si–N": [[1.735, 1.778]], "C–N": [[1.449, 1.468], [1.449, 1.467]], "Si–C": [[1.877, 1.864], [1.869, 1.86], [1.869, 1.868]]}, "largest_move_in_the_slab_but_for_H_ang": {"O": 0.27}, "shortest_distance_to_its_periodic_images_ang": 7.55}, "parts_of_the_energy_eV": {"straining_the_slab": 0.25, "straining_the_adsorbate": 0.05, "joining_the_two_in_those_shapes": -1.32}, "rVV10's_term_within_the_whole_eV": -0.38, "bader_charges_e": {"net_on_the_adsorbate's_atoms": 0.12, "at_its_closest_bonds_before_and_after": {"surface H (which had bonds to 1 O)": [0.62, 0.62], "adsorbate N (which had bonds to 2 C and 1 Si)": [-1.51, -1.47]}}, "dipole_of_the_free_adsorbate_debye": 0.21, "shift_of_the_vacuum_level_on_adsorption_eV": -0.5, "other_relaxed_structures": [{"binding": "No atom of it is within bonding distance of the surface. It accepts 1 hydrogen bond.", "energy_from_the_same_zero_eV": -0.98}], "structure": {"about": "In Å, from the slab's nearest atom, with z along the outward normal.", "cell_ang": [[12.857, 0.0, 0.0], [-2.052, 12.692, 0.0], [0.0, 0.0, 29.0]], "adsorbate": ["Si -1.66 -0.96 1.81", "C -2.29 -2.37 0.76", "H -3.38 -2.41 0.85", "H -2.06 -2.21 -0.29", "H -1.89 -3.33 1.06", "C -1.83 -1.37 3.63", "H -2.87 -1.57 3.89", "H -1.48 -0.55 4.26", "H -1.25 -2.26 3.89", "C -2.56 0.62 1.40", "H -2.24 1.46 2.02", "H -3.64 0.49 1.56", "H -2.41 0.88 0.35", "C 0.88 -1.90 1.22", "N 0.04 -0.71 1.39", "C 0.76 0.31 2.17", "H 0.37 -2.63 0.59", "H 1.12 -2.38 2.18", "H 1.82 -1.63 0.73", "H 0.14 1.20 2.28", "H 1.68 0.60 1.65", "H 1.03 -0.06 3.17"], "nearest_atoms_of_the_slab": ["H 0.00 0.00 0.00", "H 3.60 -0.40 -0.42", "O 0.03 0.53 -0.89", "H -5.45 -3.57 -0.41", "O -5.70 -2.64 -0.48", "H -2.61 3.48 -0.46", "O 3.89 -2.76 -0.79", "O -1.60 -0.75 -2.64", "O -2.95 1.44 -2.35", "O -4.10 -0.91 -1.80", "O 3.64 0.56 -0.41", "O -0.39 -4.05 -1.79", "O -1.97 -5.79 -0.46", "O -2.97 -4.22 -2.24", "O 0.74 -1.68 -2.27", "O -3.51 3.54 -0.80", "H -0.03 2.68 -0.49", "Si -1.64 -5.07 -1.88", "Si -3.07 -0.11 -2.78", "Si 0.65 -3.22 -2.72", "H 4.79 -2.75 -0.46", "Si -0.09 -0.28 -2.28", "Si -5.37 -1.90 -1.89", "Si -3.75 2.84 -2.26", "O -0.27 3.62 -0.50", "H -1.66 -6.70 -0.35", "O 2.13 -3.83 -2.48", "H -4.32 -5.97 -0.47"]}}, "orbital_levels_from_the_vacuum_eV": {"about": "A thin slab's edges differ from a thick crystal's, and may be those of either face. An empty level within 1.2 eV of the vacuum is left out.", "r²SCAN+rVV10": {"clean_slab_over_the_whole_zone": {"highest_filled": -8.31, "lowest_empty": -1.59}, "free_adsorbate": {"highest_filled": -4.97}, "with_the_adsorbate_on_the_mesh": {"highest_filled": -5.97, "shares_of_those_on_the_adsorbate": [0.81]}}, "HSE06": {"clean_slab_over_the_whole_zone": {"highest_filled": -9.17, "lowest_empty": -1.4}, "free_adsorbate": {"highest_filled": -5.67}, "with_the_adsorbate_on_the_mesh": {"highest_filled": -6.66, "shares_of_those_on_the_adsorbate": [0.81]}}}, "runs_below": "They are those on the slab with its adsorbate, and any that ran out of memory. The references' had like inputs, and are left out with their warnings. The first steps were stopped after six on purpose, which the DFT code can call a failure.", "run_times": ["relaxations with a learned potential, and not DFT (134 atoms): 43 s on one shared H100.", "search for poses with the learned potential PET-MAD-S 1.6.0 and D3 (134 atoms): 1,917 s on 16 vCPUs (AMD EPYC).", "r²SCAN+rVV10 first steps from several poses in the DFT code, 3 runs (134 atoms): 138 to 361 s each on 8 vCPUs (AMD EPYC).", "r²SCAN+rVV10 relaxation, 5 runs (134 atoms): 141 to 272 s each on 8 vCPUs (AMD EPYC).", "r²SCAN+rVV10 single point, 2 runs (134 atoms): 87 to 134 s each on 8 vCPUs (AMD EPYC).", "rev-vdW-DF2 and RPBE single points (134 atoms): 30 s on 8 vCPUs (AMD EPYC).", "HSE06 single point (134 atoms): 15 s on one H200.", "ωB97M-V single point (134 atoms): 20 s on one H200."]}